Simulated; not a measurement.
{"formula": "Y2PdAuGa4", "space_group": "Amm2", "property": "orbital make-up of the electronic states", "method": {"name": "r²SCAN, with Löwdin's projections of the states", "program": "our DFT code", "known_error": "In our tests on 61 crystals, our DFT code and VASP agreed within 0.05 eV on a centre and 1 point on a share nine times in ten, but another choice of orbitals often changes a share by 10 to 60% of itself, and typically moves a centre by 0.1 eV, or by 0.3 for an early metal's d and 0.7 for a metal's p."}, "notes": ["Our DFT code projects the states on free atoms' orbitals, made orthogonal by Löwdin's method, and our own script averages over energy, so counts and shares are approximate.", "A shell's centre is the mean energy of the middle 80% of its filled states, over all its element's atoms, and its marks are the means around their 10% and 90% points. Its count includes its share of the bonds, so a formally empty shell has one too.", "Energies are from the Fermi level, and states are counted down to −12 eV, or −17 for Y 4d, Ga 4s and Ga 4p. A shell may have gaps between its marks, so its centre is a mean and needn't be a level. Weight in a distant band can pull a mark far out, and the centre too.", "Densities of states are of both spins, and are converged to about 5%, except beside narrow peaks and in dips. Those at the Fermi level are averaged over about 0.1 eV, so beside a steep edge they take in its tail.", "The rest of the states lies in shells that aren't named, such as most elements' outer s, or in no orbital, as between the atoms. Most metals' empty p shells aren't projected on, so their neighbours' counts and shares take in part of that weight.", "The d shell of Y is wide enough to take in part of the neighbours' states, so its weight in the filled states and at the Fermi level can be too high.", "These states are calculated without spin–orbit coupling, which would split Au 5d."], "structure": {"cell": {"a": 6.585, "b": 4.447, "c": 10.182}, "sites": [["Y", "2a", 0, 0, 0], ["Y", "2b", 0.5, 0, 0.1786], ["Pd", "2a", 0, 0, 0.2901], ["Au", "2b", 0.5, 0, 0.8863], ["Ga", "4c", 0.1932, 0, 0.7117], ["Ga", "4c", 0.2983, 0, 0.4637]], "relaxed_in": "r²SCAN", "starting_structure": "a calculated one from the Open Quantum Materials Database"}, "values": {"filled_shells": {"Y 4d": {"electrons_per_atom": 2.1, "centre_eV": -2.69, "lower_mark_eV": -7.2, "upper_mark_eV": -0.4}, "Pd 4d": {"electrons_per_atom": 9.2, "centre_eV": -3.59, "lower_mark_eV": -4.8, "upper_mark_eV": -2.3}, "Au 5d": {"electrons_per_atom": 9.5, "centre_eV": -5.59, "lower_mark_eV": -6.7, "upper_mark_eV": -4.1}, "Ga 4s": {"electrons_per_atom": 1.1, "centre_eV": -6.92, "lower_mark_eV": -9.4, "upper_mark_eV": -2.3}, "Ga 4p": {"electrons_per_atom": 2.3, "centre_eV": -3.21, "lower_mark_eV": -7.4, "upper_mark_eV": -0.8}}, "states_at_the_fermi_level_per_eV_per_atom": 0.24, "mean_states_per_eV_per_atom_in_ranges_from_the_fermi_level": {"−1.5 to 0 eV": 0.45, "−0.3 to 0 eV": 0.26, "0 to 0.3 eV": 0.21, "0 to 1.5 eV": 0.35}, "shares_at_the_fermi_level_percent": {"Y 4d": 48, "Ga 4p": 33, "Pd 4d": 6, "Ga 4s": 4, "Au 5d": 3, "the rest": 6}, "states_at_the_fermi_level_per_eV_per_atom_of_its_element": {"Y 4d": 0.47, "Pd 4d": 0.12, "Au 5d": 0.064, "Ga 4s": 0.021, "Ga 4p": 0.16}}, "ground_state": {"method": "r²SCAN", "program": "our DFT code", "energy_above_hull_meV_per_atom": 7, "magnetic_order": "none"}, "notes_on_the_results": {"notes": ["Within 1.5 eV of the Fermi level the density of states, per eV and atom and averaged over about 0.1 eV, is highest (0.63) at the lower end of that range. Within 1.5 eV of the Fermi level it is lowest (0.20) at +0.20 eV."]}, "run_times": {"this_property": ["Our DFT code, r²SCAN single point with density of states (8 atoms, 486 k-points, 2,560-point k-mesh for the density of states): 52 s on 16 vCPUs (AMD EPYC)."]}}